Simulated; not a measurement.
{"film": "amorphous In–Ga–Zn oxide (In:Ga:Zn = 1:3:6)", "defect": "an added O₂ molecule", "series": "O₂ molecules in amorphous In–Ga–Zn oxide (In:Ga:Zn = 1:3:6), from site to site", "method": "Plane-wave PAW DFT in our DFT code, at the one k-point (¼, ¼, ¼) and at the film's own fixed lattice. r²SCAN found the structures, with the middle of a smooth cutoff at 330 eV in the searches and then at 540 eV. HSE06, DD-PBE0 and HISS are single points at those structures, at 510 eV. DD-PBE0 has 1/ε∞ = 0.288 of exact exchange, by the film's calculated ε∞, and HISS is a double range-separated hybrid. An even number of electrons was relaxed without spin, and then tested for a lower magnetic state in r²SCAN, but not in the hybrids. \"HSE06, relaxed\" is no single point, but has each structure converged again in HSE06. At each charge DFT relaxed starting structures about the site. Where a first round of those gave a form of the wanted sort, with an even number of electrons, a learned potential proposed more. The lowest form of that sort was taken, which needn't be the lowest in the cell. Where hops were searched, it then settled, step by step, into any lower minimum that it reaches with its charge kept, either over less than 0.2 eV or, if that minimum is no hop away, by a way no higher than its lowest hop. The film wasn't annealed about it. The two added O stay bonded: as a molecule at 0, a superoxide at −1 and a peroxide at −2. Unlike other even forms, the molecule was relaxed with spin, as a triplet, and has to keep at least 1.4 of its spin of 2 on its own atoms. Two separate added O may lie lower, and so may the charge −4, as two oxide ions. The first starts lay within about 3.5 Å of the chosen O, and were followed wherever they relaxed to. No dispersion correction was added, which would lower a molecule's energy in the film. Its turning and rattling are treated as harmonic vibrations, which is crude in a wide void. A formation energy has the Fermi level at the same method's conduction edge, counts O from ½O₂ at rest, and has Kumagai and Oba's correction for a charge's images. A level (q/q′) is the Fermi level at which those charges' lowest forms tie. Unless they say otherwise, levels are counted from the same method's conduction edge in the perfect cell, with its atoms at rest, so a positive one is in the band. The valence edge is that cell's highest filled level, and a level under it means that the holes would rather be in the band. Two charges' forms may lie at different places, and what is calculated from both then includes the energy of that move. The edges are from a 2×2×2 mesh through Γ. Electrons that spread over more than a quarter of the atoms are the band's, and give no value. Atoms' charges and spins, lengths and harmonic wavenumbers are r²SCAN's, the last with all but the defect's own atoms held. A free energy adds the ideal gases, those atoms' modes and an O₂'s spin states, less the chosen O's three modes for each O of the film that those atoms include or replace, and no other change in the film's vibrations or edges. To see whether the glass itself had relaxed, each of r²SCAN's forms was undone and relaxed, which can miss a gain. A form one hop away wasn't, and may include one. It's the end of a hop that was recorded, and others may end lower. In, Ga and Zn count as bonded to O, F or N within 2.65, 2.35 and 2.5 Å, and to Cl within 0.35 more. Two anions are bonded within 2.1 Å, or 2.3 with Cl. A metal's count of O leaves out an added O₂. Its bond to O is broken or made if it passes that length by 0.15 Å on both sides. Coordinates are in Å from the middle of the defect's anions, or from the O that has most of a lone hole, as are a form's distances to the chosen site and to other forms. The film's change leaves out any atom that is added or taken out, with its bonds.", "film's_making": "The film is modelled by 8 cubic, periodic and stoichiometric cells of 154 atoms, with no surface and no hydrogen of their own. A learned potential cooled each from a melt, at 10 K/ps from 1,900 to 700 K, at no pressure. r²SCAN relaxed the cells to zero pressure, though a cube keeps a shear stress of about 1 GPa, and aged them: it put a vacancy (neutral, and +2) or a proton at each O, or a hydride beside each metal atom, relaxed, undid that and relaxed again, and kept any form that was over 0.04 eV lower with no O–O or metal–metal bond. A wider search can still find lower ones. A sputtered or ALD film isn't made so, and its structure may differ.", "known_errors": "At 30 sites of ten such defects in three compositions, r²SCAN's search was repeated with up to twice the starts and other random shakes. Of their 55 forms, 51 kept their energy within 0.05 eV. The other four differed by 0.3 to 0.5 eV (20 to 35% of r²SCAN's mean gap), two each way, so a search can miss a lower form. In cells four times as large, relaxed again in r²SCAN at the lower cutoff and with no new search, 55 formation energies moved by 0.13 eV, and 39 levels by 0.12 (root mean squares; both about 9% of that gap). Those of charged added O, of two holes and of two trapped electrons moved by up to 0.5. At the same structures, 16 r²SCAN levels differed in VASP by 0.04 eV, and 47 formation energies by 0.08 (root mean squares; 3 and 6% of that gap). From each method's conduction edge, 27 two-electron levels of added O, and of N, F or Cl in an O's place, lay on average 0.60 eV higher in r²SCAN than in the RPA with G₀W₀'s edge, and 0.42 higher in HSE06 (20 and 14% of G₀W₀'s gap). DD-PBE0's and HISS's differed from the RPA's by 2 and 4% of it (root mean squares).", "lab_check": "No energy or level of this defect in an amorphous film was compared with a measurement, so those and their trends with composition are unchecked. We found no sound measured energy of a peroxide of In, Ga or Zn. In crystals, the enthalpies of making Li₂O₂, SrO₂ and BaO₂ from their metals' oxides and O₂ were compared with measured ones, at 298 K and with r²SCAN's harmonic modes. HSE06's were too high by 0.29 eV for each added O (a root mean square; 49% of their size), which misses our bar of 0.2 eV, DD-PBE0's by 49%, HISS's by 41% and r²SCAN's by 27%. HSE06's changes between metals were off by 17% of the measured changes, within our bar of 50%. HSE06's gap of amorphous InGaZnO₄ is 21% under measured ones, and DD-PBE0's and HISS's are 8 to 9% over.", "cell": {"atoms": "In7 Ga21 Zn42 O84", "side_Å": 12.38, "film's_density_g/cm³": 5.44}, "site": "cell 2, site 152, an O that was chosen beside its cell's widest void", "cell's_gap_eV": {"r²SCAN": 1.45, "HSE06": 2.64, "DD-PBE0": 3.71, "HISS": 3.54, "HSE06, relaxed": 2.67}, "calculated_static_permittivity_in_the_correction": 11.7, "charges": [{"charge": "0", "starting_structures": "26, of which 4 shared their charge with a band, or had another spin on the molecule", "it_is": "a triplet O₂ molecule", "bonds": ["O–O at 1.216 Å"], "its_anions": [{"atom": "O", "its_metals_(and_how_many_O_each_has)": "Zn at 2.43 Å (3 O)", "Bader_charge_e": -0.09, "spin": 0.86}, {"atom": "O", "its_metals_(and_how_many_O_each_has)": "none", "Bader_charge_e": -0.08, "spin": 0.88}], "from_the_chosen_site_Å": 2.75, "film's_change": {"furthest_move": "O by 0.18 Å"}, "its_own_atoms'_wavenumbers_cm⁻¹": [1479, 245, 211, 162, 144, 128], "formation_energy_eV": {"r²SCAN": 0.5, "HSE06": 1.01, "DD-PBE0": 0.99, "HISS": 0.94, "HSE06, relaxed": 0.99}, "to_add_for_a_free_energy_eV": {"against": "0.2 bar of O₂", "100 °C": 0.65, "250 °C": 0.89}}, {"charge": "−1", "starting_structures": "14, of which 3 shared their charge with a band, or had another spin on the molecule", "it_is": "a superoxide ion", "bonds": ["O–O at 1.321 Å"], "its_anions": [{"atom": "O", "its_metals_(and_how_many_O_each_has)": "Zn at 2.08 Å (3 O), Ga at 2.32 Å (4 O)", "Bader_charge_e": -0.42, "spin": 0.44}, {"atom": "O", "its_metals_(and_how_many_O_each_has)": "Ga at 2.21 Å (4 O)", "Bader_charge_e": -0.39, "spin": 0.48}], "from_the_chosen_site_Å": 2.57, "film's_change": {"furthest_move": "O by 0.35 Å"}, "atoms_within_3.5_Å_xyz": "O -0.32 -0.56 -0.16; O 0.32 0.56 0.16; Zn 0.27 -1.28 -2.02; Ga 0.87 0.82 2.28; Ga 0.01 -2.30 1.33; O -0.06 -0.85 2.54; O 1.53 -2.29 0.30; O 1.65 0.07 -2.31; O -2.38 1.46 -0.73; Zn 1.12 1.89 -1.89; O 0.21 2.50 2.01; Ga -2.36 0.34 -2.18; O 2.60 0.40 1.90; O -0.95 -0.26 -3.16; O -2.85 -1.41 -1.20; O -1.76 -2.79 1.02", "its_own_atoms'_wavenumbers_cm⁻¹": [1190, 434, 286, 253, 222, 179], "highest_filled_Kohn–Sham_level,_where_it's_over_the_valence_edge_and_lies_at_the_defect,_from_the_conduction_edge_eV": {"r²SCAN": -0.81, "HSE06": -2.04, "DD-PBE0": -3.13, "HISS": -3.07, "HSE06, relaxed": -1.9}, "formation_energy_eV": {"r²SCAN": -0.14, "HSE06": 0.06, "DD-PBE0": -0.42, "HISS": -0.47, "HSE06, relaxed": 0.02}, "of_which_the_images'_correction_in_r²SCAN_eV": 0.12, "to_add_for_a_free_energy_eV": {"against": "0.2 bar of O₂", "100 °C": 0.72}}, {"charge": "−2", "starting_structures": "49, of which 1 went to another place or bonding", "it_is": "a peroxide ion", "bonds": ["O–O at 1.498 Å"], "its_anions": [{"atom": "O", "its_metals_(and_how_many_O_each_has)": "Zn at 2.07 Å (3 O), Zn at 2.07 Å (4 O), Zn at 2.14 Å (3 O)", "Bader_charge_e": -0.74}, {"atom": "O", "its_metals_(and_how_many_O_each_has)": "Zn at 1.96 Å (3 O), Zn at 2.19 Å (4 O), In at 2.47 Å (4 O)", "Bader_charge_e": -0.69}], "from_the_chosen_site_Å": 4.4, "film's_change": {"furthest_move": "O by 1.01 Å", "move_over_0.5_Å": "4 O, 1 Ga and 1 Zn", "bonds_broken": "3 Zn–O", "bonds_made": "2 Ga–O and 1 Zn–O"}, "atoms_within_3.5_Å_xyz": "O -0.41 0.60 -0.20; O 0.41 -0.60 0.20; Zn -1.05 -1.70 0.90; Zn -1.60 -0.38 -1.59; Zn -0.77 1.32 1.77; Zn 2.18 0.18 1.24; O 2.49 0.61 -0.58; Zn 0.08 2.41 -1.08; O -1.82 -0.26 1.94; In 1.82 -0.86 -1.81; O -0.12 -1.33 -2.58; O -2.13 -2.10 -0.68; O 1.16 1.16 2.66; O -1.66 2.08 -1.78; O 2.39 -1.62 1.89", "its_own_atoms'_wavenumbers_cm⁻¹": [826, 544, 387, 350, 286, 244], "formation_energy_eV": {"r²SCAN": -0.18, "HSE06": -0.24, "DD-PBE0": -1.22, "HISS": -1.4, "HSE06, relaxed": -0.31}, "of_which_the_images'_correction_in_r²SCAN_eV": 0.53, "to_add_for_a_free_energy_eV": {"against": "0.2 bar of O₂"}}], "between_the_charges'_forms_in_r²SCAN_Å": {"0 and −1": 0.2, "0 and −2": 6.7, "−1 and −2": 6.5}, "levels_from_the_conduction_edge_eV": {"(0/−2)": {"r²SCAN": -0.34, "HSE06": -0.63, "DD-PBE0": -1.11, "HISS": -1.17, "HSE06, relaxed": -0.65}, "(0/−1)": {"r²SCAN": -0.64, "HSE06": -0.96, "DD-PBE0": -1.41, "HISS": -1.41, "HSE06, relaxed": -0.96}, "(−1/−2)": {"r²SCAN": -0.04, "HSE06": -0.3, "DD-PBE0": -0.81, "HISS": -0.93, "HSE06, relaxed": -0.33}}, "correlation_energy_U,_the_second_electron's_level_less_the_first's_eV": {"r²SCAN": 0.6, "HSE06": 0.66, "DD-PBE0": 0.6, "HISS": 0.48, "HSE06, relaxed": 0.63}, "stablest_of_these_charges_at_the_conduction_edge,_before_any_hop": {"r²SCAN": "−2", "HSE06": "−2", "DD-PBE0": "−2", "HISS": "−2", "HSE06, relaxed": "−2"}, "those_methods_agree_on_it": true, "note_on_the_runs": "A run of rough relaxations has up to four, with the time of all and the steps of the longest.", "run_times": ["rough r²SCAN relaxations of a search, in our DFT code, 8 runs (154 to 156 atoms): 44 to 1,621 s each on 8 vCPUs (AMD EPYC, AMD EPYC 9755).", "rough r²SCAN relaxations of a search, in our DFT code, 32 runs (154 to 156 atoms): 56 to 1,751 s each on 4 vCPUs (AMD EPYC, Intel Xeon).", "relaxations with a learned potential, and not DFT, 2 runs (156 atoms): 7 to 8 s each on one shared H100.", "r²SCAN relaxation and single point, in our DFT code (156 atoms): 432 s on 16 vCPUs (AMD EPYC).", "single points in HSE06, DD-PBE0, HISS, with the search for lower states, in our DFT code, 3 runs (156 atoms): 35 to 203 s each on one H100.", "HSE06 relaxation and single point, in our DFT code, 3 runs (156 atoms): 21 to 83 s each on one H100.", "r²SCAN force constants by finite differences, in our DFT code, 4 runs (154 to 156 atoms): 246 to 1,519 s each on 8 vCPUs (AMD EPYC 9755, Intel Xeon).", "r²SCAN relaxation and single point, in our DFT code, 2 runs (156 atoms): 185 to 413 s each on 8 vCPUs (AMD EPYC, AMD EPYC 9755).", "the molecule O₂ in each method, in our DFT code (2 atoms): 270 s on 8 vCPUs (AMD EPYC).", "r²SCAN relaxation and single point, in our DFT code (154 atoms): 11 s on one H200.", "single points in HSE06, DD-PBE0, HISS, with the search for lower states, in our DFT code (154 atoms): 33 s on one H200.", "HSE06 relaxation and single point, in our DFT code (154 atoms): 37 s on one H200.", "single points in r²SCAN, HSE06, DD-PBE0, HISS, with the search for lower states, in our DFT code (154 atoms): 103 s on one H200.", "single points in HSE06, with the search for lower states, in our DFT code (154 atoms): 30 s on one H200."]}